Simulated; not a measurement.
{"fragment": "SiBr2CH3", "formula": "SiCH3Br2", "face": "C49-TiSi₂(021)", "about": "Part of a network of reactions for the thermal atomic layer deposition of TiSi2 on itself. The slab was cut from the crystal at rev-vdW-DF2's lattice (a = 3.537, b = 13.585, c = 3.572 Å), and is 8.6 Å thick, with its lowest 56% of atoms held and Si outermost. In rev-vdW-DF2 it had the lowest surface energy, by only 0.1%, of 34 endings of 9 low-index faces that aren't polar, each in its smallest cell, at chemical potentials midway between those of the film's equilibria with its two neighbouring solids. In rev-vdW-DF2's tests of this slab with Cl, CO and an adatom, a finer k-mesh than the energies' moved an energy of adsorption by up to 0.010 eV (0.7%), a wider cell (where the site was the same) by 0.01 eV (0.8%), and more held layers by 0.04 eV (3.3%), where the percentages are of those energies' mean size. By rev-vdW-DF2's static energies this ending would take up more Si even at the film's Si-poor limit, so a lone fragment here binds to a face that would probably be partly covered. The solid TiSi2 of a cycle's reactions is the usual form, against which this one's static energy is -0.015 eV an atom in rev-vdW-DF2. The film is taken to be this form of the crystal, though it may grow in another, or be amorphous.", "method": "Plane-wave PAW DFT. rev-vdW-DF2 made the structures and vibrations, from starts that learned potentials proposed, and r²SCAN+rVV10, optB88-vdW and RPBE are single points on those structures. optB88-vdW is close kin to rev-vdW-DF2, so their agreement shows little, and RPBE has no dispersion, so it binds large fragments too weakly. A star marks what is adsorbed. Each fragment is alone in its cell on a clean face, where a film that grows is crowded and rough. Energies are electronic, with no zero-point energy unless they say so. The slab is Ti30Si60, with its lowest 50 atoms held, in a cell of 1.36 nm² by 25 Å, with a dipole correction. Its k-mesh is 2×2 shifted for structures and 3×3 for energies, which are extrapolated from a Gaussian smearing of 0.2 eV. Each energy had a search for lower electronic states. rev-vdW-DF2's also tested for a magnet, and the other methods have spin only where it found one. Free molecules and solids were relaxed in rev-vdW-DF2 too, in cells and meshes of their own, and each method has one cutoff for them and the slab. Atoms count as bonded within 1.22 times the sum of their covalent radii plus 0.1 Å, and hollows of different stacking aren't told apart. Wavenumbers are with the slab held still, so by the reduced mass the stretch of a bond to one of its atoms is too low, by up to about half where that atom is much the lighter.", "search": "The learned potential PET-MAD relaxed 112 starts, which were made by docking it at random sites. It then tried 64 changes to the lowest. Another learned potential relaxed 144 more starts. DFT relaxed 5 of the proposed structures.", "known_errors": ["Against 9 binding energies of H, O and small molecules on Ru, Rh and Ir, derived from measurements, the mean absolute error was 0.33 eV (29% of the mean size) in rev-vdW-DF2, 0.49 (43%) in r²SCAN+rVV10, 0.33 (29%) in optB88-vdW and 0.29 (25%) in RPBE. In rev-vdW-DF2, all of them were too strong. RPBE's error is mostly that of NH₃ and two alkanes, which it binds too weakly or not at all. In rev-vdW-DF2, 7 differences between them of over 0.2 eV (0.61 on average) were 25% off, and 100% had the right sign. So rev-vdW-DF2 missed our pass mark (0.2 eV and 25%, with differences under 50% off and 85% right in sign). Trends between faces are barely tested. No measured case had a halogen, a precursor or a large ligand, or was on Mo or a compound.", "A random 75 early fragments were searched again, about three times as hard and from another seed. In rev-vdW-DF2 that found a state over 0.1 eV lower (3% of a mean formation energy) in 6 of them, by at most 0.8 eV. The larger ones among them had had about 50 to 65 starts on PET-MAD, where later ones have 112."], "first_starts_that_became_something_else_on_PET-MAD": {"SiBrCH3* + Br*": 23, "SiCH3* + 2 Br*": 11, "CH3* + SiBr2*": 1}, "formation_energy_eV": {"reaction": "CH4(g) + SiH4(g) + 2 HBr(g) → SiBr2CH3* + 3.5 H2(g)", "rev-vdW-DF2": -2.35, "r²SCAN+rVV10": -2.47, "optB88-vdW": -2.45, "RPBE": -1.18, "range": "1.29 eV, 61% of their mean size (0.12 eV without RPBE)", "signs": "agree"}, "in_rev-vdW-DF2": {"bonded": "Si to 1 Si", "bonds_to_the_slab_Å": {"Si5–Si(s)": [2.35]}, "own_bonds_Å": {"C1–H2": 1.1, "C1–H3": 1.1, "C1–H4": 1.1, "C1–Si5": 1.87, "Si5–Br6": 2.26, "Si5–Br7": 2.27}, "bader_charge_e": -0.15, "bader_charges_e": {"C1": -0.73, "H2": 0.04, "H3": 0.04, "H4": 0.03, "Si5": 1.79, "Br6": -0.66, "Br7": -0.66}, "work_function_eV": {"clean": 4.95, "with_it": 4.8}, "largest_move_of_a_slab_atom_Å": 0.2, "wavenumbers_cm-1": "19 32 37 50 64 116 153 168 195 249 375 396 693 767 777 1225 1386 1388 2937 3022 3026", "structure_Å": "C1 0.00 0.00 2.84; H2 -0.32 1.00 2.52; H3 0.20 0.01 3.92; H4 -0.80 -0.72 2.63; Si5 1.56 -0.50 1.94; Br6 2.21 -2.46 2.84; Br7 3.14 1.04 2.47; Si(s) 1.45 -0.74 -0.39"}, "run_times": ["a search for a fragment's poses with the learned potential PET-MAD (97 atoms): 377 s on 16 vCPUs (AMD EPYC).", "relaxations with a learned potential, and not DFT (97 atoms): 18 s on one shared H100.", "rev-vdW-DF2 relaxation of a slab, 6 runs (90 to 97 atoms): 52 to 468 s each on 16 vCPUs (AMD EPYC, Intel Xeon).", "rev-vdW-DF2 single point on a slab, with a search for lower electronic states, 3 runs (90 to 97 atoms): 31 to 295 s each on 16 vCPUs (AMD EPYC, Intel Xeon).", "r²SCAN+rVV10 single point on a slab, with a search for lower electronic states, 2 runs (90 to 97 atoms): 119 to 211 s each on 16 vCPUs (AMD EPYC, Intel Xeon).", "optB88-vdW single point on a slab, with a search for lower electronic states, 2 runs (90 to 97 atoms): 33 to 239 s each on 16 vCPUs (AMD EPYC, Intel Xeon).", "RPBE single point on a slab, with a search for lower electronic states, 2 runs (90 to 97 atoms): 44 to 225 s each on 16 vCPUs (AMD EPYC, Intel Xeon).", "rev-vdW-DF2 force constants of an adsorbate by finite differences in the DFT code, 2 runs (97 atoms): 339 to 458 s each on 16 vCPUs (AMD EPYC, Intel Xeon)."]}